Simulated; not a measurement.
{"material": "amorphous Sb₃₂Si₃₂Te₃₆", "family": "selector and phase-change alloys", "design": {"base": "Te", "second": "Sb", "second_percent": 32, "third": "Si", "third_percent": 32, "fourth": null, "fourth_percent": 0}, "nominal_atomic_percent": {"Sb": 32.0, "Si": 32.0, "Te": 36.0}, "method": "One cell of this glass, which learned potentials quenched from the melt and DFT then relaxed. One cell's values scatter about the glass's. The melts were cooled under a load, which was chosen to bring six trial glasses near their measured densities. So fast a quench leaves more disorder than a real glass has, and the composition may really crystallise or unmix. VASP then calculated the cells in r²SCAN+rVV10 at one k-point, without spin. A cell counts as relaxed if no force is over 0.15 eV/Å. A learned potential proposes how the ions follow a strain or a field, and directions in which it slides are pinned. That can leave one cell's modulus a fifth too high. The moduli are Voigt's averages, an upper bound. Neighbours are counted within 0.4 Å of the sum of their covalent radii but not across four-membered rings, and their means are over the atoms. The mean bond length averages each kind of bond's median. The formation energy is from the elements' crystals and molecules, whose runs had their own cutoff and k-meshes, with no correction. The electrons' responses are plain r²SCAN's. The spectrum is of independent electrons on a finer mesh, with the empty bands raised by HSE06's shift. Tauc's line is fitted where α is 100,000 to 400,000 per cm. The index is at 1550 nm, from that spectrum alone. The index leaves out the defects' absorption, below the Tauc gap or under 0.25 eV in r²SCAN. A nearly gapless cell's index can be a fifth from the others'.", "check_against_measurements": {"summary": "Against measurements on chalcogenide films and glasses, this method's mean error, and its root-mean-square error in a change, were: density 3% low and 4% (32 cases, and 1 with no value); Young's modulus 14% low and 20% (32 cases); index 7% high and 11% (18 cases); dielectric constant κ 4% high and 24% (8 cases, and 2 with no value); Tauc gap 22% low and 29% (27 cases). Over amorphous materials of all sorts, they were 1% high and 2% for 50 bond lengths, and 1% high and 13% for 53 coordination numbers. Between like materials the Tauc gap did no better than predicting no change. There were too few cases to judge dielectric constant κ. No formation energy or thermal conductivity was compared.", "properties": {"density": {"bar": "met", "least_change_taken_as_resolved": "10%"}, "Young's modulus": {"bar": "missed, with an error in a change of 20%, against a bar of 13% and 44% for predicting no change", "least_change_taken_as_resolved": "22%"}, "refractive index": {"bar": "missed, with an error in a change of 11%, against a bar of 3.5% and 22% for predicting no change", "least_change_taken_as_resolved": "13%"}, "mean bond length": {"bar": "missed, with an error in a change of 2.7% among films, against a bar of 2% and 22% for predicting no change", "least_change_taken_as_resolved": "4%"}, "mean coordination number": {"bar": "missed, with an error in a change of 13% (15% among films), against a bar of 10% and 69% for predicting no change", "least_change_taken_as_resolved": "17%"}}, "failed": {"Tauc gap, between like materials": "an error in a change of 29%, against a bar of 9% and 24% for predicting no change"}}, "atoms_in_the_cell": {"Sb": 32, "Si": 32, "Te": 36}, "density_g_per_cm3": 4.931, "youngs_modulus_gpa": 29.586, "mean_coordination": 3.0, "mean_bond_length_angstrom": 2.643, "formation_energy_ev_per_atom": 0.09, "bulk_modulus_gpa": 22.003, "shear_modulus_gpa": 11.594, "failures": [], "structure_from_the_learned_potential": {"cubic_cell_side_angstrom": 14.552, "positions_angstrom": {"Sb": [[3.338, 8.601, 4.46], [11.748, 9.361, 3.374], [0.232, 5.808, 8.833], [9.133, 7.903, 7.247], [2.276, 2.901, 0.792], [4.184, 4.0, 2.675], [14.323, 0.6, 3.934], [11.601, 9.038, 10.348], [0.103, 1.691, 11.642], [5.118, 0.379, 10.477], [10.437, 4.097, 0.242], [12.447, 6.814, 12.068], [0.89, 8.384, 7.59], [0.519, 8.117, 4.729], [3.982, 0.473, 5.973], [0.639, 7.358, 11.409], [6.054, 2.802, 13.174], [8.937, 11.845, 13.613], [1.83, 5.113, 13.344], [3.353, 13.744, 13.189], [8.873, 1.64, 10.201], [0.294, 13.141, 6.86], [9.438, 12.527, 1.81], [10.893, 9.717, 13.407], [2.528, 14.219, 8.477], [10.121, 6.248, 4.377], [6.035, 8.744, 12.616], [3.758, 7.797, 7.567], [6.577, 9.723, 9.939], [7.362, 0.332, 12.319], [14.286, 4.006, 1.863], [11.06, 4.918, 10.322]], "Si": [[14.005, 2.05, 9.02], [0.002, 9.842, 0.144], [8.171, 8.645, 1.265], [5.596, 11.349, 1.239], [3.503, 3.945, 9.902], [12.84, 4.052, 8.623], [3.562, 10.279, 0.764], [2.155, 4.302, 8.064], [9.78, 7.69, 14.517], [13.349, 1.62, 1.749], [1.467, 13.681, 0.472], [13.036, 0.192, 7.945], [3.621, 1.818, 13.246], [12.383, 10.226, 0.951], [5.472, 2.297, 7.059], [11.992, 12.508, 1.221], [11.688, 3.699, 6.59], [6.942, 6.855, 2.219], [6.116, 11.341, 3.57], [7.131, 10.211, 14.439], [6.23, 13.903, 6.536], [14.243, 0.545, 14.35], [5.926, 13.082, 8.735], [13.241, 12.894, 3.181], [9.325, 10.043, 2.733], [3.353, 5.489, 6.489], [4.711, 6.31, 1.475], [7.762, 9.948, 4.44], [5.39, 2.689, 9.352], [2.343, 3.089, 11.769], [1.481, 11.385, 1.083], [3.269, 8.198, 1.852]], "Te": [[7.79, 1.345, 6.814], [6.739, 7.62, 4.648], [8.649, 6.024, 13.093], [11.68, 11.98, 4.889], [2.348, 0.223, 2.6], [10.917, 2.57, 11.964], [8.332, 4.717, 2.651], [11.585, 1.177, 6.068], [1.051, 2.313, 7.007], [8.526, 10.667, 6.708], [1.848, 5.511, 4.462], [7.391, 4.043, 10.027], [0.615, 11.265, 3.467], [3.944, 11.359, 4.782], [7.917, 12.172, 10.024], [8.809, 7.942, 10.103], [13.343, 4.177, 13.784], [12.357, 13.582, 13.53], [5.648, 4.593, 5.987], [11.762, 13.157, 9.404], [7.319, 13.448, 4.269], [14.466, 10.147, 12.198], [6.311, 2.549, 1.427], [12.654, 4.959, 4.618], [13.77, 11.272, 8.699], [3.52, 10.002, 12.786], [3.845, 11.647, 8.893], [10.865, 1.731, 1.965], [9.341, 4.588, 6.681], [4.598, 5.892, 13.541], [11.884, 7.757, 7.699], [11.575, 6.736, 1.485], [5.556, 13.777, 0.708], [0.873, 7.613, 1.123], [4.202, 6.406, 10.113], [1.037, 13.659, 11.229]]}}, "structure_relaxed_by_dft": {"cubic_cell_side_angstrom": 14.677, "positions_angstrom": {"Sb": [[3.405, 8.753, 4.544], [11.836, 9.377, 3.316], [0.422, 5.903, 8.813], [9.189, 8.029, 7.475], [2.166, 2.647, 0.776], [4.099, 3.942, 2.632], [14.577, 0.532, 4.039], [12.155, 9.518, 11.23], [0.063, 1.854, 11.575], [5.152, 0.416, 10.496], [10.36, 3.499, 14.547], [12.696, 6.8, 12.149], [1.149, 8.511, 7.758], [0.607, 8.198, 4.9], [4.027, 0.5, 5.968], [0.815, 7.149, 11.413], [5.988, 2.832, 13.289], [8.972, 11.968, 13.773], [1.746, 5.086, 13.379], [3.284, 13.8, 13.208], [8.972, 1.592, 10.292], [0.235, 13.301, 6.931], [9.588, 12.591, 1.872], [10.889, 9.831, 13.778], [2.511, 14.393, 8.472], [10.061, 6.33, 4.445], [6.025, 8.813, 12.783], [3.966, 7.824, 7.604], [6.481, 9.773, 10.102], [7.344, 0.344, 12.374], [14.396, 3.899, 2.011], [11.264, 5.566, 9.937]], "Si": [[14.126, 2.205, 9.026], [0.02, 9.927, 0.214], [8.209, 8.644, 1.265], [5.651, 11.386, 1.3], [3.64, 4.007, 9.993], [13.039, 4.239, 8.539], [3.591, 10.328, 0.907], [2.348, 4.338, 8.119], [9.864, 7.611, 0.049], [13.446, 1.516, 1.89], [1.453, 13.709, 0.452], [13.149, 0.315, 7.976], [3.562, 1.777, 13.296], [12.556, 10.423, 1.025], [5.516, 2.323, 7.067], [12.142, 12.712, 1.206], [11.881, 3.744, 6.512], [6.939, 6.89, 2.276], [6.189, 11.448, 3.623], [7.18, 10.259, 14.601], [6.258, 14.03, 6.559], [14.426, 0.591, 14.576], [5.918, 13.209, 8.775], [13.324, 13.054, 3.221], [9.401, 10.067, 2.709], [3.5, 5.531, 6.505], [4.66, 6.332, 1.553], [7.846, 10.033, 4.444], [5.491, 2.731, 9.374], [2.375, 3.122, 11.769], [1.515, 11.458, 1.183], [3.255, 8.252, 1.96]], "Te": [[7.843, 1.349, 6.841], [6.84, 7.701, 4.719], [9.024, 5.923, 13.141], [11.648, 12.24, 4.859], [2.482, 0.201, 2.492], [11.085, 2.567, 11.862], [8.386, 4.795, 2.686], [11.804, 1.231, 5.993], [1.075, 2.46, 7.039], [8.674, 10.721, 6.738], [1.869, 5.61, 4.556], [7.541, 4.022, 10.014], [0.536, 11.355, 3.529], [4.012, 11.543, 4.86], [7.84, 12.237, 10.123], [8.707, 8.094, 10.281], [13.148, 4.142, 14.182], [12.539, 13.779, 13.638], [5.752, 4.574, 5.899], [11.746, 13.419, 9.374], [7.382, 13.576, 4.308], [14.664, 10.352, 12.382], [6.265, 2.568, 1.426], [12.615, 5.03, 4.461], [13.645, 11.436, 8.751], [3.504, 10.075, 13.054], [3.774, 11.834, 8.925], [10.976, 1.497, 2.129], [9.503, 4.556, 6.702], [4.475, 5.895, 13.733], [11.941, 7.683, 8.011], [11.736, 6.956, 1.597], [5.589, 13.764, 0.59], [0.857, 7.674, 1.238], [4.313, 6.472, 10.194], [0.921, 13.913, 11.227]]}}, "run_times": ["melt and quench on a learned NEP in LAMMPS, and an anneal on PET-MAD-S 1.6, 6 runs (100 atoms): 1,237 to 1,285 s each on 4 vCPUs (AMD EPYC).", "r²SCAN+rVV10 relaxation in VASP, 6 runs (100 atoms): 309 to 907 s each on 16 vCPUs (AMD EPYC, Intel Xeon).", "r²SCAN response to a field in VASP, with no result, 3 runs: 92 to 5,243 s each on 16 vCPUs (AMD EPYC, Intel Xeon).", "r²SCAN+rVV10 elastic constants in VASP, 6 runs (100 atoms): 659 to 1,701 s each on 16 vCPUs (AMD EPYC, Intel Xeon).", "HSE06 levels in VASP, 4 runs (100 atoms): 146 to 240 s each on 16 vCPUs (AMD EPYC).", "r²SCAN optical spectrum in VASP, 4 runs (100 atoms): 444 to 999 s each on 16 vCPUs (AMD EPYC, Intel Xeon).", "r²SCAN response to a field in VASP (100 atoms): 1,749 s on 16 vCPUs (Intel Xeon).", "r²SCAN+rVV10 force constants in VASP (100 atoms): 780 s on 16 vCPUs (AMD EPYC)."]}